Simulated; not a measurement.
{"formula": "Sr4Ag2Ga", "space_group": "R-3m", "property": "optical response and colour of a metal", "method": {"name": "r²SCAN", "program": "dft", "known_error": "In our tests on 21 metals, its reflectance near 633 nm missed the measured one by 4 percentage points in the median, but by 19 to 28 in copper, TiN and AuAl₂, and in an earlier test by 38 in VN."}, "notes": ["The spectrum is that of independent particles, without local fields or spin–orbit coupling. The free electrons' damping isn't calculated, but taken as 0.1 eV. The transitions between bands are smeared by 0.1 eV, and their lifetimes, which would smooth peaks and dips, are left out.", "A reflectance is a flat surface's at normal incidence, and the colour is that of its mirror reflection in daylight. They and ε are means over polarisations. The film is free-standing and has that mean ε, and the sunlight is AM1.5G. The sphere is far smaller than the wavelength, and a value for a range is a mean over photon energy.", "r²SCAN puts the filled d bands of Ag too high, so any transitions from them begin too low, in a true metal by some tenths of an eV.", "The lowest plasmon is taken as the first energy at which ε₁ rises through zero with an ε₂ under 2, or under 5 if that zero is sharp. The strongest peak of energy loss can lie far higher."], "structure": {"cell": {"a": 5.518, "c": 26.766}, "sites": [["Sr", "6c", 0, 0, 0.1233], ["Sr", "6c", 0, 0, 0.3732], ["Ag", "6c", 0, 0, 0.25], ["Ga", "3a", 0, 0, 0]], "relaxed_in": "r²SCAN", "starting_structure": "a calculated one from the Alexandria database"}, "values": {"unscreened_plasma_energy_of_free_electrons_eV": 2.66, "polarisation_of_plasmon_and_onset": "none, as they are those of the mean ε", "lowest_plasmon_eV": 7.25, "interband_onset_eV": null, "reflectance_percent": {"450 nm": 46, "550 nm": 58, "633 nm": 68, "650 nm": 70}, "permittivity_at_633_nm": {"ε1": -8.4, "ε2": 6.8}, "interband_ε2": {"0.5 eV": 40, "0.75 eV": 43, "1 eV": 44, "1.25 eV": 28, "1.5 eV": 18, "2 eV": 6.4, "3 eV": 4.8, "5 eV": 3.8}, "plasmonic_quality_−ε1/ε2_at_633_nm": 1.2, "colour_CIELAB": {"L*": 81, "a*": 4, "b*": 13, "C*": 13}, "sunlight_absorbed_by_an_opaque_piece_percent": 37, "daylight_through_a_10_nm_film_percent": 53, "width_of_hyperbolic_range_eV": 0.0, "absorption_of_a_small_sphere_in_water_um2_per_um3": {"400 to 700 nm": 44, "700 to 1350 nm": 5.4}, "mean_interband_ε2_from_800_to_2500_nm": 36}, "ground_state": {"method": "r²SCAN", "program": "dft", "energy_above_hull_meV_per_atom": 66, "magnetic_order": "none"}, "notes_on_the_results": {"notes": ["The free electrons' plasma energy is 2.66 eV (2.7 across c and 2.6 along c). The mean ε₁ first rises through zero at 0.51 eV, but with an ε₂ of 45 that is too damped to count as a plasmon. The lowest zero that is sharp, or has little loss, is the plasmon at 7.25 eV. By axis, the lowest plasmons are: 7.26 eV (a zero at 0.56 eV is too damped) across c and 7.23 eV (a zero at 0.41 eV is too damped) along c.", "Up to 8 eV, the mean ε₂ of the transitions between bands has local peaks of 51 at 0.9 eV, 4.6 at 4.8 eV and 1.5 at 7.6 eV. It is already over 1 at 0.3 eV, the lowest energy that is looked at, so no onset is given. A clear window, in which it stays under 1 just above the plasmon, is looked for only where the plasmon lies under 5 eV.", "At 633 nm, by axis, ε is −7.3 + 7.0i across c and −11 + 6.5i along c. Depending on the polarisation, it reflects 65% across c and 75% along c, a contrast of 10 points.", "Between 0.5 and 5 eV, a small sphere of it in water absorbs with its most prominent peak at 3.52 eV, where its cross-section for each volume is 93 μm² per μm³ and ε is −2.2 + 3.2i for the polarisation that absorbs most. The sphere's plasmon needs ε₁ near −3.5 and a small ε₂.", "From 3.74 eV to 3.93 eV, ε₁ is negative for one polarisation and positive for another, and that is the widest of several such stretches. But to count as hyperbolic it has to be larger in size than ε₂ in both, and no such range is 0.05 eV wide. Within that stretch it comes nearest at 3.82 eV, where ε is −0.29 + 2.9i across c and 0.31 + 3.0i along c."]}, "run_times": {"this_property": ["r²SCAN single point with independent-particle optics (7 atoms, 256 k-points, 129 bands, k·p interpolation between the k-points): 65 s on 4 vCPUs (AMD EPYC)."]}}